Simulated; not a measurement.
{"formula": "LaRuGa", "space_group": "Pnma", "property": "plasma frequency and Fermi velocity", "method": {"name": "r²SCAN", "program": "The DFT code and BoltzTraP2 26.3.1", "known_error": "In our tests on 28 metals, its plasma frequencies missed the measured ones by 13% in the median and were mostly too high, most of all in the magnets Fe and FeSn, at 1.7 and 2.6 times the measured."}, "notes": ["BoltzTraP2 interpolated the bands from 2520 irreducible k-points. The sums over the Fermi surface are at 300 K, without spin–orbit coupling. The plasma frequency is Drude's, unscreened. All electrons are taken to have one mean free path λ, which isn't calculated. Correlations that make electrons heavier are left out."], "caution": "The crystal's structure or ground state is in some doubt; see the notes after the results.", "values": {"plasma_frequency_eV": 3.06, "rms_fermi_velocity_1e5_m_per_s": 3.4, "resistivity_times_mean_free_path_1e-16_ohm_m2": 19.5, "lowest_plasma_frequency_eV": 2.85, "highest_plasma_frequency_eV": 3.37, "resistivity_times_mean_free_path_along_best_axis_1e-16_ohm_m2": 16.0, "resistivity_times_mean_free_path_along_worst_axis_1e-16_ohm_m2": 22.7}, "structure": {"cell": {"a": 7.492, "b": 4.761, "c": 6.935}, "sites": [["La", "4c", 0.039, 0.25, 0.1885], ["Ru", "4c", 0.3491, 0.25, 0.951], ["Ga", "4c", 0.1849, 0.25, 0.6179]], "relaxed_in": "r²SCAN", "starting_structure": "a calculated one from the Alexandria database"}, "ground_state": {"method": "r²SCAN", "program": "dft", "energy_above_hull_meV_per_atom": 44, "magnetic_order": "none"}, "notes_on_the_results": {"notes": ["The plasma frequency is 3.37 eV along c, 2.92 along b and 2.85 along a, with a root mean square of 3.06. On their own k-mesh, these sums have 0.64 states per eV and atom at the Fermi level.", "The resistivity times λ is 16.0 × 10⁻¹⁶ Ω m² along c, 21.2 along b and 22.7 along a, with a harmonic mean of 19.5.", "The remaining notes are on the crystal's structure and ground state.", "The crystal lies 44 meV per atom above another structure of this formula, one built by analogy with a form of LaScGa, in space group P4/nmm."]}, "run_times": {"this_property": ["r²SCAN single point with band energies, 10 runs (12 atoms, 200 k-points): from 10 s (bands at 69 k-points) to 50 s (bands at 1,260 k-points) on 16 vCPUs, summing to 4.4 min.", "BoltzTraP2, band interpolation and Boltzmann transport, 5 runs (12 atoms, 8 bands): from 3 s (69 irreducible k-points) to 40 s (2,520 irreducible k-points) on 4 vCPUs (AMD EPYC), summing to 57 s.", "Together these used 74 vCPU-minutes."]}}